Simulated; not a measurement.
{"formula": "HgCd4Se5", "space_group": "R3m", "property": "quasiparticle band gap", "method": {"name": "G₀W₀ from r²SCAN, without phonons or spin–orbit coupling, but for the values that name the coupling", "program": "dft", "known_error": "In our tests on 16 semiconductors with heavy atoms, none an oxide, G₀W₀ from r²SCAN missed the measured band gap by 0.2 eV on average without spin–orbit coupling, and by 0.13 with it."}, "notes": ["For the gap with spin–orbit coupling, each band edge is moved as the coupling moves it in r²SCAN.", "The DFT code gives the quasiparticle levels, and our own scripts extrapolate them in plane waves and k-points and interpolate them onto a denser mesh of k-points."], "structure": {"cell": {"a": 4.322, "c": 52.879}, "sites": [["Hg", "3a", 0, 0, 0], ["Cd", "3a", 0, 0, 0.1997], ["Cd", "3a", 0, 0, 0.4], ["Cd", "3a", 0, 0, 0.5995], ["Cd", "3a", 0, 0, 0.7999], ["Se", "3a", 0, 0, 0.0503], ["Se", "3a", 0, 0, 0.2497], ["Se", "3a", 0, 0, 0.45], ["Se", "3a", 0, 0, 0.6494], ["Se", "3a", 0, 0, 0.8499]], "relaxed_in": "r²SCAN+rVV10", "starting_structure": "a calculated one from the Alexandria database"}, "values": {"band_gap_eV": 0.99, "gap_type": "direct", "valence_top_at": "Γ", "conduction_bottom_at": "Γ", "least_direct_gap_eV": 0.99, "numerical_error_eV": 0.07, "quasiparticle_weight_at_valence_top": 0.72, "quasiparticle_weight_at_conduction_bottom": 0.75, "gap_between_the_same_states_in_r²SCAN_eV": 0.52, "gap_between_the_same_states_with_bare_exchange_eV": 5.7, "band_gap_with_spin_orbit_eV": 0.89, "least_direct_gap_with_spin_orbit_eV": 0.89}, "ground_state": {"method": "r²SCAN+rVV10", "program": "dft", "energy_above_hull_meV_per_atom": 7, "band_gap_eV": 0.48, "band_gap_with_spin_orbit_eV": 0.38, "magnetic_order": "none"}, "notes_on_the_results": {"notes": ["G₀W₀ starts from r²SCAN without rVV10, whose gap on this structure is 0.52 eV.", "On 49 k-points, with the screening and the empty bands cut off at 100 eV, G₀W₀'s gap is an unconverged 0.81 eV. Extrapolating the mesh, from 25 and 49 points, changes that by +0.06 eV. Extrapolating the basis, by runs with harder PAW files and cutoffs of up to 260 eV on a coarser mesh, and by a remainder that is fitted to higher cutoffs in small cells, changes it by +0.12 eV. The numerical error is about ±0.07 eV, mostly from the k-mesh."]}, "run_times": {"this_property": ["G₀W₀@r²SCAN quasiparticle energies with their ground state, 3 runs (10 atoms): from 30 s (25 k-points, 737 bands, 100 eV screening cutoff) to 60 s (4 k-points, 2,804 bands, 260 eV screening cutoff) on 16 vCPUs (AMD EPYC), summing to 2.5 min.", "G₀W₀@r²SCAN quasiparticle energies with their ground state, 3 runs (10 atoms, 4 k-points): from 13 s (737 bands, 100 eV screening cutoff) to 51 s (1,462 bands, 165 eV screening cutoff) on 4 vCPUs (AMD EPYC), summing to 92 s.", "r²SCAN+rVV10 single point with band energies (10 atoms, 100 k-points, bands at 7 k-points): 13 s on 4 vCPUs (AMD EPYC).", "r²SCAN single point, 2 runs (10 atoms): 14 s (49 k-points) and 14 s (169 k-points) on 4 vCPUs (AMD EPYC).", "r²SCAN single point with band energies, 2 runs (10 atoms, 100 k-points): 17 s (bands at 7 k-points) and 33 s (bands at 55 k-points) on 4 vCPUs (AMD EPYC).", "r²SCAN+SOC single point with band energies (10 atoms, 64 k-points, with a search for the band edges over many further k-points): 29 s on 16 vCPUs (AMD EPYC).", "Together these used 59 vCPU-minutes."]}}